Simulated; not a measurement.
{"formula": "C18H26Cl2N2", "space_group": "P-1", "property": "electric field gradients and quadrupole couplings", "method": {"name": "r²SCAN+rVV10", "program": "dft", "known_error": "In our tests on 74 crystals, 83 quadrupole couplings of various elements lay typically 10% from the measured ones, and within 25% four times in five, though small ones can be far off."}, "notes": ["The gradients are for atoms at rest. Vzz is the tensor's principal value of largest size. A coupling is the size of eQVzz/h, for the isotope's tabulated quadrupole moment Q (Stone, IAEA, INDC(NDS)-0833, 2021). A site's number counts its element's sites in the structure's order.", "Our tests had no ²H, and no ¹⁴N in a molecule. Where water or a CH₃, NH₃ or NH₄ group turns, a measured coupling is an average, and can be far smaller.", "The remaining notes are on the crystal's structure and ground state.", "In a crystal of molecules, the gap in r²SCAN+rVV10 was typically 35 to 45% narrower than by G₀W₀ in our tests."], "caution": "Some of these results are doubtful; see the notes after them.", "values": {"sites": {"C1": {"Vzz_1e21_V_per_m2": -2.47, "asymmetry": 0.49}, "C2": {"Vzz_1e21_V_per_m2": 3.05, "asymmetry": 0.15}, "C3": {"Vzz_1e21_V_per_m2": 4.51, "asymmetry": 0.05}, "C4": {"Vzz_1e21_V_per_m2": 0.92, "asymmetry": 0.17}, "C5": {"Vzz_1e21_V_per_m2": 2.98, "asymmetry": 0.34}, "C6": {"Vzz_1e21_V_per_m2": 0.57, "asymmetry": 0.22}, "C7": {"Vzz_1e21_V_per_m2": -3.57, "asymmetry": 0.87}, "C8": {"Vzz_1e21_V_per_m2": 0.69, "asymmetry": 0.56}, "C9": {"Vzz_1e21_V_per_m2": 0.98, "asymmetry": 0.34}, "H1": {"Vzz_1e21_V_per_m2": 2.79, "asymmetry": 0.02, "isotope": "2H", "quadrupole_coupling_size_MHz": 0.193, "highest_NQR_line_MHz": 0.146}, "H2": {"Vzz_1e21_V_per_m2": 2.77, "asymmetry": 0.04, "isotope": "2H", "quadrupole_coupling_size_MHz": 0.191, "highest_NQR_line_MHz": 0.145}, "H3": {"Vzz_1e21_V_per_m2": 2.9, "asymmetry": 0.05, "isotope": "2H", "quadrupole_coupling_size_MHz": 0.2, "highest_NQR_line_MHz": 0.153}, "H4": {"Vzz_1e21_V_per_m2": 2.81, "asymmetry": 0.04, "isotope": "2H", "quadrupole_coupling_size_MHz": 0.194, "highest_NQR_line_MHz": 0.148}, "H5": {"Vzz_1e21_V_per_m2": 2.81, "asymmetry": 0.03, "isotope": "2H", "quadrupole_coupling_size_MHz": 0.194, "highest_NQR_line_MHz": 0.147}, "H6": {"Vzz_1e21_V_per_m2": 2.61, "asymmetry": 0.12, "isotope": "2H", "quadrupole_coupling_size_MHz": 0.18, "highest_NQR_line_MHz": 0.14}, "H7": {"Vzz_1e21_V_per_m2": 2.77, "asymmetry": 0.01, "isotope": "2H", "quadrupole_coupling_size_MHz": 0.191, "highest_NQR_line_MHz": 0.144}, "H8": {"Vzz_1e21_V_per_m2": 1.99, "asymmetry": 0.2, "isotope": "2H", "quadrupole_coupling_size_MHz": 0.138, "highest_NQR_line_MHz": 0.11}, "H9": {"Vzz_1e21_V_per_m2": 2.8, "asymmetry": 0.03, "isotope": "2H", "quadrupole_coupling_size_MHz": 0.193, "highest_NQR_line_MHz": 0.146}, "H10": {"Vzz_1e21_V_per_m2": 2.69, "asymmetry": 0.05, "isotope": "2H", "quadrupole_coupling_size_MHz": 0.186, "highest_NQR_line_MHz": 0.142}, "H11": {"Vzz_1e21_V_per_m2": 2.8, "asymmetry": 0.04, "isotope": "2H", "quadrupole_coupling_size_MHz": 0.193, "highest_NQR_line_MHz": 0.147}, "H12": {"Vzz_1e21_V_per_m2": 2.74, "asymmetry": 0.04, "isotope": "2H", "quadrupole_coupling_size_MHz": 0.189, "highest_NQR_line_MHz": 0.144}, "H13": {"Vzz_1e21_V_per_m2": 2.68, "asymmetry": 0.05, "isotope": "2H", "quadrupole_coupling_size_MHz": 0.185, "highest_NQR_line_MHz": 0.141}, "N": {"Vzz_1e21_V_per_m2": 2.66, "asymmetry": 0.2, "isotope": "14N", "quadrupole_coupling_size_MHz": 1.31, "highest_NQR_line_MHz": 1.05}, "Cl": {"Vzz_1e21_V_per_m2": 3.64, "asymmetry": 0.51, "Vzz_axis": "towards a neighbouring H", "isotope": "35Cl", "quadrupole_coupling_size_MHz": 7.2, "highest_NQR_line_MHz": 3.75}}}, "structure": {"cell": {"a": 5.808, "b": 6.084, "c": 12.891, "alpha": 88.61, "beta": 79.3, "gamma": 73.87}, "sites": [["C", "2i", 0.0095, 0.0731, 0.0426], ["C", "2i", 0.0657, 0.3581, 0.1938], ["C", "2i", 0.088, 0.7813, 0.7765], ["C", "2i", 0.0813, 0.0387, 0.6278], ["C", "2i", 0.1167, 0.9213, 0.8549], ["C", "2i", 0.1819, 0.6166, 0.5902], ["C", "2i", 0.1911, 0.3456, 0.0915], ["C", "2i", 0.2083, 0.799, 0.6629], ["C", "2i", 0.4811, 0.7752, 0.6547], ["H", "2i", -0.0085, 0.6266, 0.5896], ["H", "2i", 0.1149, 0.9355, 0.3647], ["H", "2i", 0.095, 0.4747, 0.2484], ["H", "2i", 0.1081, 0.1706, 0.6763], ["H", "2i", 0.1596, 0.0596, 0.5456], ["H", "2i", 0.2374, 0.0297, 0.8341], ["H", "2i", 0.2732, 0.4455, 0.6136], ["H", "2i", 0.2747, 0.2083, 0.9444], ["H", "2i", 0.2677, 0.6403, 0.5095], ["H", "2i", 0.3185, 0.4452, 0.0652], ["H", "2i", 0.4404, 0.2058, 0.4278], ["H", "2i", 0.428, 0.3942, 0.3201], ["H", "2i", 0.4851, 0.0948, 0.2978], ["N", "2i", 0.1623, 0.2068, 0.0193], ["Cl", "2i", 0.4795, 0.7295, 0.1677]], "relaxed_in": "r²SCAN+rVV10", "starting_structure": "a measured one from the Crystallography Open Database"}, "ground_state": {"method": "r²SCAN+rVV10", "program": "dft", "energy_above_hull_meV_per_atom": 128, "magnetic_order": "none"}, "notes_on_the_results": {"notes": ["By Löwdin's projections, Cl's p orbital along the axis of Vzz holds 1.84 electrons, and the two across it 1.94 each on average. These counts move charge from anions to cations, so they compare only between sites with like neighbours, and to about 0.03 electron. In our tests an imbalance of under 0.2 electron followed the gradient poorly.", "Where the asymmetry is near 1, Vzz's sign and axis say little.", "The remaining notes are on the crystal's structure and ground state.", "Its volume ends 6% smaller than in the measured structure from which it began. The calculation leaves out thermal and zero-point expansion."]}, "run_times": {"this_property": ["r²SCAN+rVV10 single point with electric field gradients (48 atoms, 112 k-points): 10 s on 16 vCPUs (AMD EPYC).", "r²SCAN+rVV10 single point (48 atoms, 112 k-points): 39 s on 16 vCPUs (Intel Xeon).", "Together these used 13 vCPU-minutes."]}}